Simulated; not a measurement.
{"material": "amorphous Y₀.₈Ga₀.₂O₁.₅ on 4H-SiC", "family": "amorphous insulators on GaN and silicon carbide", "design": {"channel": "4H-SiC", "host": "Y", "guest": "Ga", "share": 0.2, "nitrogen": 0}, "what": "one periodic stack of amorphous Y₀.₈Ga₀.₂O₁.₅ and 4H-SiC(0001), with two interfaces", "formula": "Ga8Y32C120H24O72Si120", "method": "Quenched from the melt with the learned potential PET-MAD, and partly relaxed in r²SCAN with the channel's inner planes held. The barriers use this stack's line-up, HSE06 edges for the channel, and dielectric-dependent PBE0 edges for the vibrating glass. The channel is two mirrored halves, whose backs are capped with hydrogen and face each other across a gap.", "check_against_measurements": {"summary": "Barriers for holes were compared with 18 photoemission values from three groups, mostly of simple oxides on GaN. A change of insulator within one group's values was 0.63 eV off, against 1.03 eV for predicting no change, but among the metal oxides alone it was hardly better than predicting no change. Barriers for electrons failed the same check (1.6 eV off, no better than no change), and oxynitrides, the interface's own dipole and the other properties are unchecked.", "properties": {"barrier for holes": {"bar": "missed, with an error in a change of 0.63 eV, where 0.5 was allowed and predicting no change gives 1.03", "least_change_taken_as_resolved": "0.65 eV"}}, "failed": {"barrier for electrons": "an error in a change of 1.63 eV, against a bar of 0.50 and 1.60 for predicting no change"}}, "known_limit": "Against 12 measured cases on GaN and SiC, ten of this method's conduction edges were within about 0.8 eV, as often high as low. MgO's was about 3 eV too low, and that of an oxide of Al and Ti 1.5 eV too high. So a change in the barrier for electrons between insulators was no better than predicting none.", "caveats": ["By our own rule, a cell is partly crystallised if its cations' strongest Bragg peak is over half a perfect crystal's. Glassy ones have 0.15 to 0.4 of it, and some lie between.", "The hybrid's gaps of these glasses can miss those of real films by about 2 eV either way. Silica's is 9.9 eV against a measured 8.9 (Afanas'ev and Stesmans, 2000), and MgO's barriers on GaN are 2.3 eV for holes and 0.1 for electrons, against a measured 1.2 and 2.8 (Supardan and colleagues, 2019)."], "quench_ps": 13.8, "partly_crystallised": false, "strongest_bragg_peak_of_the_cations": 0.425, "barriers_ev": {"electrons": -0.169, "holes": 2.567}, "r2scan_gap_at_one_k_point_ev": 2.453, "largest_force_left_ev_angstrom": 0.054, "structure_from_learned_potential": {"lattice_angstrom": [[9.228, 5.328, 0.0], [-9.228, 5.328, 0.0], [0.0, 0.0, 45.611]], "sites_fractional": [["Si", 0.9972, 0.5066, 0.5997], ["Si", 0.1612, 0.8336, 0.5999], ["Si", 0.996, 0.0004, 0.6013], ["Si", 0.1698, 0.3347, 0.6011], ["Si", 0.3296, 0.6678, 0.6018], ["Si", 0.3351, 0.1626, 0.6009], ["Si", 0.4995, 0.5006, 0.6007], ["Si", 0.6604, 0.8303, 0.601], ["Si", 0.5023, 0.0003, 0.6019], ["Si", 0.6644, 0.3377, 0.6035], ["Si", 0.8301, 0.6681, 0.6006], ["Si", 0.835, 0.1744, 0.6015], ["C", 0.1651, 0.6689, 0.5867], ["C", 0.3329, 0.9968, 0.587], ["C", 0.166, 0.1656, 0.5877], ["C", 0.3334, 0.502, 0.5875], ["C", 0.4972, 0.8324, 0.5871], ["C", 0.4985, 0.3334, 0.5876], ["C", 0.6651, 0.6672, 0.5868], ["C", 0.8296, 0.0019, 0.5882], ["C", 0.6669, 0.1716, 0.5885], ["C", 0.8295, 0.5014, 0.5869], ["C", 0.9957, 0.8347, 0.5869], ["C", 0.0027, 0.3388, 0.5877], ["Si", 0.1668, 0.6672, 0.5455], ["Si", 0.3335, 0.9993, 0.5457], ["Si", 0.1666, 0.1664, 0.546], ["Si", 0.3334, 0.5004, 0.5459], ["Si", 0.4993, 0.8331, 0.5459], ["Si", 0.5, 0.3333, 0.546], ["Si", 0.6664, 0.6667, 0.5456], ["Si", 0.8324, 0.0003, 0.5461], ["Si", 0.6666, 0.1678, 0.5464], ["Si", 0.8321, 0.4998, 0.5457], ["Si", 0.9991, 0.8336, 0.5455], ["Si", 0.0005, 0.3343, 0.5459], ["C", 0.1667, 0.5, 0.5319], ["C", 0.3333, 0.8333, 0.5319], ["C", 0.1667, 1.0, 0.5319], ["C", 0.3333, 0.3333, 0.5319], ["C", 0.5, 0.6667, 0.5319], ["C", 0.5, 0.1667, 0.5319], ["C", 0.6667, 0.5, 0.5319], ["C", 0.8333, 0.8333, 0.5319], ["C", 0.6667, 1.0, 0.5319], ["C", 0.8333, 0.3333, 0.5319], ["C", 0.0, 0.6667, 0.5319], ["C", 0.0, 0.1667, 0.5319], ["Si", 0.1667, 0.5, 0.4904], ["Si", 0.3333, 0.8333, 0.4904], ["Si", 0.1667, 1.0, 0.4904], ["Si", 0.3333, 0.3333, 0.4904], ["Si", 0.5, 0.6667, 0.4904], ["Si", 0.5, 0.1667, 0.4904], ["Si", 0.6667, 0.5, 0.4904], ["Si", 0.8333, 0.8333, 0.4904], ["Si", 0.6667, 1.0, 0.4904], ["Si", 0.8333, 0.3333, 0.4904], ["Si", 0.0, 0.6667, 0.4904], ["Si", 0.0, 0.1667, 0.4904], ["C", 0.1667, 0.6667, 0.4766], ["C", 0.3333, 0.0, 0.4766], ["C", 0.1667, 0.1667, 0.4766], ["C", 0.3333, 0.5, 0.4766], ["C", 0.5, 0.8333, 0.4766], ["C", 0.5, 0.3333, 0.4766], ["C", 0.6667, 0.6667, 0.4766], ["C", 0.8333, 0.0, 0.4766], ["C", 0.6667, 0.1667, 0.4766], ["C", 0.8333, 0.5, 0.4766], ["C", 0.0, 0.8333, 0.4766], ["C", 0.0, 0.3333, 0.4766], ["Si", 0.1667, 0.6667, 0.4352], ["Si", 0.3333, 0.0, 0.4352], ["Si", 0.1667, 0.1667, 0.4352], ["Si", 0.3333, 0.5, 0.4352], ["Si", 0.5, 0.8333, 0.4352], ["Si", 0.5, 0.3333, 0.4352], ["Si", 0.6667, 0.6667, 0.4352], ["Si", 0.8333, 0.0, 0.4352], ["Si", 0.6667, 0.1667, 0.4352], ["Si", 0.8333, 0.5, 0.4352], ["Si", 0.0, 0.8333, 0.4352], ["Si", 0.0, 0.3333, 0.4352], ["C", 1.0, 0.5, 0.4215], ["C", 0.1667, 0.8333, 0.4215], ["C", 0.0, 0.0, 0.4215], ["C", 0.1667, 0.3333, 0.4215], ["C", 0.3333, 0.6667, 0.4215], ["C", 0.3333, 0.1667, 0.4215], ["C", 0.5, 0.5, 0.4215], ["C", 0.6667, 0.8333, 0.4215], ["C", 0.5, 1.0, 0.4215], ["C", 0.6667, 0.3333, 0.4215], ["C", 0.8333, 0.6667, 0.4215], ["C", 0.8333, 0.1667, 0.4215], ["Si", 1.0, 0.5, 0.38], ["Si", 0.1667, 0.8333, 0.38], ["Si", 0.0, 0.0, 0.38], ["Si", 0.1667, 0.3333, 0.38], ["Si", 0.3333, 0.6667, 0.38], ["Si", 0.3333, 0.1667, 0.38], ["Si", 0.5, 0.5, 0.38], ["Si", 0.6667, 0.8333, 0.38], ["Si", 0.5, 1.0, 0.38], ["Si", 0.6667, 0.3333, 0.38], ["Si", 0.8333, 0.6667, 0.38], ["Si", 0.8333, 0.1667, 0.38], ["C", 0.1667, 0.6667, 0.3662], ["C", 0.3333, 0.0, 0.3662], ["C", 0.1667, 0.1667, 0.3662], ["C", 0.3333, 0.5, 0.3662], ["C", 0.5, 0.8333, 0.3662], ["C", 0.5, 0.3333, 0.3662], ["C", 0.6667, 0.6667, 0.3662], ["C", 0.8333, 0.0, 0.3662], ["C", 0.6667, 0.1667, 0.3662], ["C", 0.8333, 0.5, 0.3662], ["C", 0.0, 0.8333, 0.3662], ["C", 0.0, 0.3333, 0.3662], ["H", 0.1667, 0.6667, 0.3427], ["H", 0.3333, 0.0, 0.3427], ["H", 0.1667, 0.1667, 0.3427], ["H", 0.3333, 0.5, 0.3427], ["H", 0.5, 0.8333, 0.3427], ["H", 0.5, 0.3333, 0.3427], ["H", 0.6667, 0.6667, 0.3427], ["H", 0.8333, 0.0, 0.3427], ["H", 0.6667, 0.1667, 0.3427], ["H", 0.8333, 0.5, 0.3427], ["H", 0.0, 0.8333, 0.3427], ["H", 0.0, 0.3333, 0.3427], ["Si", 0.9982, 0.4997, 0.9985], ["Si", 0.1691, 0.8366, 0.9986], ["Si", 0.0023, 0.9989, 0.9996], ["Si", 0.1727, 0.3386, 0.9998], ["Si", 0.333, 0.6662, 0.0012], ["Si", 0.3366, 0.1714, 0.9998], ["Si", 0.5044, 0.5021, 0.0002], ["Si", 0.6679, 0.839, 0.9982], ["Si", 0.5009, 0.0084, 0.0021], ["Si", 0.6698, 0.3397, 0.0024], ["Si", 0.838, 0.67, 0.998], ["Si", 0.8398, 0.1679, 0.0004], ["C", 0.1661, 0.6673, 0.0127], ["C", 0.3325, 0.0035, 0.014], ["C", 0.1691, 0.1694, 0.0133], ["C", 0.3378, 0.5032, 0.0141], ["C", 0.5005, 0.837, 0.0135], ["C", 0.5012, 0.3355, 0.0147], ["C", 0.6701, 0.6719, 0.012], ["C", 0.8346, 0.9997, 0.0135], ["C", 0.672, 0.1712, 0.014], ["C", 0.8365, 0.5043, 0.0142], ["C", 0.0031, 0.834, 0.0134], ["C", 0.0041, 0.3368, 0.0134], ["Si", 0.1659, 0.6666, 0.0547], ["Si", 0.3323, 0.0004, 0.0553], ["Si", 0.167, 0.167, 0.0549], ["Si", 0.334, 0.5003, 0.0554], ["Si", 0.5003, 0.8337, 0.0552], ["Si", 0.4998, 0.3336, 0.0557], ["Si", 0.6678, 0.6681, 0.0544], ["Si", 0.8333, 0.9994, 0.055], ["Si", 0.668, 0.1675, 0.0555], ["Si", 0.8345, 0.5014, 0.0552], ["Si", 0.0005, 0.8332, 0.0547], ["Si", 0.0007, 0.3341, 0.0549], ["C", 0.1667, 0.5, 0.0689], ["C", 0.3333, 0.8333, 0.0689], ["C", 0.1667, 1.0, 0.0689], ["C", 0.3333, 0.3333, 0.0689], ["C", 0.5, 0.6667, 0.0689], ["C", 0.5, 0.1667, 0.0689], ["C", 0.6667, 0.5, 0.0689], ["C", 0.8333, 0.8333, 0.0689], ["C", 0.6667, 1.0, 0.0689], ["C", 0.8333, 0.3333, 0.0689], ["C", 0.0, 0.6667, 0.0689], ["C", 0.0, 0.1667, 0.0689], ["Si", 0.1667, 0.5, 0.1104], ["Si", 0.3333, 0.8333, 0.1104], ["Si", 0.1667, 1.0, 0.1104], ["Si", 0.3333, 0.3333, 0.1104], ["Si", 0.5, 0.6667, 0.1104], ["Si", 0.5, 0.1667, 0.1104], ["Si", 0.6667, 0.5, 0.1104], ["Si", 0.8333, 0.8333, 0.1104], ["Si", 0.6667, 1.0, 0.1104], ["Si", 0.8333, 0.3333, 0.1104], ["Si", 0.0, 0.6667, 0.1104], ["Si", 0.0, 0.1667, 0.1104], ["C", 0.1667, 0.6667, 0.1242], ["C", 0.3333, 0.0, 0.1242], ["C", 0.1667, 0.1667, 0.1242], ["C", 0.3333, 0.5, 0.1242], ["C", 0.5, 0.8333, 0.1242], ["C", 0.5, 0.3333, 0.1242], ["C", 0.6667, 0.6667, 0.1242], ["C", 0.8333, 0.0, 0.1242], ["C", 0.6667, 0.1667, 0.1242], ["C", 0.8333, 0.5, 0.1242], ["C", 0.0, 0.8333, 0.1242], ["C", 0.0, 0.3333, 0.1242], ["Si", 0.1667, 0.6667, 0.1656], ["Si", 0.3333, 0.0, 0.1656], ["Si", 0.1667, 0.1667, 0.1656], ["Si", 0.3333, 0.5, 0.1656], ["Si", 0.5, 0.8333, 0.1656], ["Si", 0.5, 0.3333, 0.1656], ["Si", 0.6667, 0.6667, 0.1656], ["Si", 0.8333, 0.0, 0.1656], ["Si", 0.6667, 0.1667, 0.1656], ["Si", 0.8333, 0.5, 0.1656], ["Si", 0.0, 0.8333, 0.1656], ["Si", 0.0, 0.3333, 0.1656], ["C", 1.0, 0.5, 0.1793], ["C", 0.1667, 0.8333, 0.1793], ["C", 0.0, 0.0, 0.1793], ["C", 0.1667, 0.3333, 0.1793], ["C", 0.3333, 0.6667, 0.1793], ["C", 0.3333, 0.1667, 0.1793], ["C", 0.5, 0.5, 0.1793], ["C", 0.6667, 0.8333, 0.1793], ["C", 0.5, 1.0, 0.1793], ["C", 0.6667, 0.3333, 0.1793], ["C", 0.8333, 0.6667, 0.1793], ["C", 0.8333, 0.1667, 0.1793], ["Si", 1.0, 0.5, 0.2208], ["Si", 0.1667, 0.8333, 0.2208], ["Si", 0.0, 0.0, 0.2208], ["Si", 0.1667, 0.3333, 0.2208], ["Si", 0.3333, 0.6667, 0.2208], ["Si", 0.3333, 0.1667, 0.2208], ["Si", 0.5, 0.5, 0.2208], ["Si", 0.6667, 0.8333, 0.2208], ["Si", 0.5, 1.0, 0.2208], ["Si", 0.6667, 0.3333, 0.2208], ["Si", 0.8333, 0.6667, 0.2208], ["Si", 0.8333, 0.1667, 0.2208], ["C", 0.1667, 0.6667, 0.2346], ["C", 0.3333, 0.0, 0.2346], ["C", 0.1667, 0.1667, 0.2346], ["C", 0.3333, 0.5, 0.2346], ["C", 0.5, 0.8333, 0.2346], ["C", 0.5, 0.3333, 0.2346], ["C", 0.6667, 0.6667, 0.2346], ["C", 0.8333, 0.0, 0.2346], ["C", 0.6667, 0.1667, 0.2346], ["C", 0.8333, 0.5, 0.2346], ["C", 0.0, 0.8333, 0.2346], ["C", 0.0, 0.3333, 0.2346], ["H", 0.1667, 0.6667, 0.2581], ["H", 0.3333, 0.0, 0.2581], ["H", 0.1667, 0.1667, 0.2581], ["H", 0.3333, 0.5, 0.2581], ["H", 0.5, 0.8333, 0.2581], ["H", 0.5, 0.3333, 0.2581], ["H", 0.6667, 0.6667, 0.2581], ["H", 0.8333, 0.0, 0.2581], ["H", 0.6667, 0.1667, 0.2581], ["H", 0.8333, 0.5, 0.2581], ["H", 0.0, 0.8333, 0.2581], ["H", 0.0, 0.3333, 0.2581], ["Y", 0.9024, 0.8025, 0.7935], ["O", 0.8281, 0.6648, 0.6374], ["O", 0.6102, 0.005, 0.865], ["O", 0.1401, 0.8245, 0.6359], ["O", 0.1593, 0.4771, 0.7996], ["Y", 0.7899, 0.7278, 0.7232], ["Y", 0.8227, 0.0701, 0.8382], ["O", 0.9835, 0.4927, 0.9624], ["O", 0.9403, 0.2102, 0.7721], ["O", 0.9289, 0.4445, 0.9], ["O", 0.5034, 0.4876, 0.9644], ["O", 0.8788, 0.685, 0.8865], ["Y", 0.0004, 0.6707, 0.9317], ["O", 0.5784, 0.2212, 0.9154], ["O", 0.883, 0.3199, 0.7006], ["Y", 0.3262, 0.0161, 0.9282], ["Y", 0.1925, 0.7277, 0.7993], ["O", 0.7424, 0.831, 0.7634], ["O", 0.1514, 0.6348, 0.8584], ["O", 0.1651, 0.885, 0.8288], ["O", 0.1824, 0.3866, 0.9022], ["O", 0.6658, 0.0323, 0.7413], ["Y", 0.0463, 0.1695, 0.9363], ["Y", 0.8062, 0.4276, 0.728], ["O", 0.383, 0.7464, 0.8227], ["Y", 0.4751, 0.6553, 0.6681], ["O", 0.8254, 0.5813, 0.6894], ["O", 0.5443, 0.5078, 0.6934], ["O", 0.8185, 0.901, 0.8689], ["O", 0.6856, 0.8301, 0.6981], ["O", 0.9953, 0.8399, 0.749], ["Y", 0.2515, 0.5192, 0.8427], ["Y", 0.6489, 0.6289, 0.8674], ["Y", 0.0338, 0.3851, 0.6637], ["O", 0.6896, 0.6676, 0.8164], ["Y", 0.6106, 0.2153, 0.8651], ["O", 0.2144, 0.4694, 0.7019], ["Y", 0.0364, 0.2854, 0.7273], ["O", 0.3655, 0.0756, 0.8698], ["O", 0.8526, 0.1917, 0.6375], ["Ga", 0.5189, 0.3348, 0.9427], ["O", 0.6631, 0.9883, 0.8012], ["Ga", 0.7903, 0.02, 0.7709], ["O", 0.4229, 0.8194, 0.6963], ["O", 0.3525, 0.18, 0.9632], ["Ga", 0.4789, 0.8466, 0.9516], ["O", 0.8498, 0.6698, 0.9627], ["O", 0.9469, 0.6082, 0.8081], ["Ga", 0.6591, 0.4998, 0.6607], ["Ga", 0.9846, 0.6669, 0.6595], ["Ga", 0.3199, 0.0723, 0.829], ["O", 0.4934, 0.013, 0.9661], ["Y", 0.9128, 0.5411, 0.857], ["O", 0.2517, 0.0393, 0.6941], ["Y", 0.4377, 0.4112, 0.738], ["O", 0.0041, 0.9984, 0.9644], ["O", 0.9889, 0.0016, 0.6378], ["O", 0.6679, 0.3472, 0.9665], ["O", 0.3366, 0.144, 0.6361], ["O", 0.1244, 0.7057, 0.6878], ["Ga", 0.5631, 0.8539, 0.7243], ["O", 0.8719, 0.1635, 0.9053], ["Y", 0.6802, 0.927, 0.9021], ["Y", 0.7967, 0.2951, 0.9361], ["Y", 0.3735, 0.5242, 0.9303], ["O", 0.1878, 0.3508, 0.9641], ["Y", 0.2175, 0.0249, 0.7395], ["O", 0.6504, 0.8513, 0.9617], ["Y", 0.182, 0.1532, 0.6638], ["O", 0.4233, 0.4556, 0.7856], ["O", 0.6658, 0.3559, 0.6392], ["O", 0.4497, 0.3833, 0.9106], ["Y", 0.6057, 0.4272, 0.8008], ["O", 0.9581, 0.0193, 0.8071], ["O", 0.4447, 0.2115, 0.7496], ["O", 0.1967, 0.2288, 0.7478], ["O", 0.4405, 0.6915, 0.7471], ["O", 0.0208, 0.5085, 0.7491], ["O", 0.5447, 0.6954, 0.9023], ["O", 0.175, 0.3312, 0.6373], ["Y", 0.1603, 0.259, 0.7944], ["O", 0.1438, 0.0864, 0.904], ["Y", 0.8081, 0.0049, 0.6637], ["O", 0.3032, 0.8886, 0.7639], ["Y", 0.5305, 0.7083, 0.7919], ["O", 0.1779, 0.8403, 0.9623], ["O", 0.1678, 0.8356, 0.9008], ["Y", 0.3455, 0.8477, 0.8694], ["O", 0.8376, 0.3015, 0.842], ["O", 0.5083, 0.9958, 0.6372], ["O", 0.4462, 0.8874, 0.9144], ["O", 0.5106, 0.5105, 0.6368], ["O", 0.9916, 0.5208, 0.636], ["Ga", 0.0024, 0.3293, 0.8837], ["Y", 0.9226, 0.3904, 0.7939], ["O", 0.0722, 0.2757, 0.8508], ["Y", 0.3263, 0.9168, 0.666], ["O", 0.6815, 0.5392, 0.7514], ["Y", 0.2246, 0.6593, 0.7237], ["O", 0.67, 0.4379, 0.8503], ["O", 0.8525, 0.1692, 0.9646], ["O", 0.4255, 0.4903, 0.8541], ["O", 0.2592, 0.2003, 0.8286], ["O", 0.0031, 0.1448, 0.6902], ["O", 0.5064, 0.1707, 0.8159], ["Y", 0.0387, 0.9074, 0.8737], ["O", 0.6521, 0.8191, 0.6371], ["Y", 0.5371, 0.0914, 0.7725], ["Y", 0.2916, 0.2763, 0.8753], ["O", 0.3229, 0.6647, 0.6376], ["O", 0.3404, 0.667, 0.9643], ["O", 0.7203, 0.3208, 0.7728]]}, "structure_after_r2scan": {"lattice_angstrom": [[9.228, 5.328, 0.0], [-9.228, 5.328, 0.0], [0.0, 0.0, 45.611]], "sites_fractional": [["Si", 0.9971, 0.5021, 0.5995], ["Si", 0.1607, 0.8308, 0.6], ["Si", 0.9954, 0.9977, 0.6011], ["Si", 0.1689, 0.3317, 0.6016], ["Si", 0.3303, 0.6665, 0.6017], ["Si", 0.335, 0.162, 0.6008], ["Si", 0.4999, 0.4984, 0.6007], ["Si", 0.6606, 0.8284, 0.6006], ["Si", 0.5015, 0.9984, 0.602], ["Si", 0.6643, 0.3348, 0.6029], ["Si", 0.8304, 0.6653, 0.6005], ["Si", 0.8344, 0.1716, 0.6016], ["C", 0.1649, 0.6665, 0.5869], ["C", 0.3322, 0.9953, 0.5872], ["C", 0.1655, 0.1638, 0.5878], ["C", 0.333, 0.4998, 0.588], ["C", 0.4974, 0.8311, 0.587], ["C", 0.4986, 0.3319, 0.5873], ["C", 0.6654, 0.6653, 0.5869], ["C", 0.8294, 0.9999, 0.5881], ["C", 0.6665, 0.1689, 0.5885], ["C", 0.8301, 0.4993, 0.5869], ["C", 0.9957, 0.8325, 0.587], ["C", 0.0022, 0.3355, 0.5877], ["Si", 0.1669, 0.6669, 0.5456], ["Si", 0.3332, 0.9988, 0.5459], ["Si", 0.1665, 0.1661, 0.546], ["Si", 0.3333, 0.5, 0.5461], ["Si", 0.4993, 0.8328, 0.5459], ["Si", 0.4999, 0.333, 0.546], ["Si", 0.6665, 0.6663, 0.5456], ["Si", 0.8323, 1.0, 0.5461], ["Si", 0.6665, 0.1673, 0.5464], ["Si", 0.8322, 0.4995, 0.5456], ["Si", 0.9991, 0.8332, 0.5456], ["Si", 0.0005, 0.3337, 0.5459], ["C", 0.1667, 0.5, 0.5319], ["C", 0.3333, 0.8333, 0.5319], ["C", 0.1667, 1.0, 0.5319], ["C", 0.3333, 0.3333, 0.5319], ["C", 0.5, 0.6667, 0.5319], ["C", 0.5, 0.1667, 0.5319], ["C", 0.6667, 0.5, 0.5319], ["C", 0.8333, 0.8333, 0.5319], ["C", 0.6667, 1.0, 0.5319], ["C", 0.8333, 0.3333, 0.5319], ["C", 0.0, 0.6667, 0.5319], ["C", 0.0, 0.1667, 0.5319], ["Si", 0.1667, 0.5, 0.4904], ["Si", 0.3333, 0.8333, 0.4904], ["Si", 0.1667, 1.0, 0.4904], ["Si", 0.3333, 0.3333, 0.4904], ["Si", 0.5, 0.6667, 0.4904], ["Si", 0.5, 0.1667, 0.4904], ["Si", 0.6667, 0.5, 0.4904], ["Si", 0.8333, 0.8333, 0.4904], ["Si", 0.6667, 1.0, 0.4904], ["Si", 0.8333, 0.3333, 0.4904], ["Si", 0.0, 0.6667, 0.4904], ["Si", 0.0, 0.1667, 0.4904], ["C", 0.1667, 0.6667, 0.4766], ["C", 0.3333, 0.0, 0.4766], ["C", 0.1667, 0.1667, 0.4766], ["C", 0.3333, 0.5, 0.4766], ["C", 0.5, 0.8333, 0.4766], ["C", 0.5, 0.3333, 0.4766], ["C", 0.6667, 0.6667, 0.4766], ["C", 0.8333, 0.0, 0.4766], ["C", 0.6667, 0.1667, 0.4766], ["C", 0.8333, 0.5, 0.4766], ["C", 0.0, 0.8333, 0.4766], ["C", 0.0, 0.3333, 0.4766], ["Si", 0.1667, 0.6667, 0.4352], ["Si", 0.3333, 0.0, 0.4352], ["Si", 0.1667, 0.1667, 0.4352], ["Si", 0.3333, 0.5, 0.4352], ["Si", 0.5, 0.8333, 0.4352], ["Si", 0.5, 0.3333, 0.4352], ["Si", 0.6667, 0.6667, 0.4352], ["Si", 0.8333, 0.0, 0.4352], ["Si", 0.6667, 0.1667, 0.4352], ["Si", 0.8333, 0.5, 0.4352], ["Si", 0.0, 0.8333, 0.4352], ["Si", 0.0, 0.3333, 0.4352], ["C", 1.0, 0.5, 0.4215], ["C", 0.1667, 0.8333, 0.4215], ["C", 0.0, 0.0, 0.4215], ["C", 0.1667, 0.3333, 0.4215], ["C", 0.3333, 0.6667, 0.4215], ["C", 0.3333, 0.1667, 0.4215], ["C", 0.5, 0.5, 0.4215], ["C", 0.6667, 0.8333, 0.4215], ["C", 0.5, 1.0, 0.4215], ["C", 0.6667, 0.3333, 0.4215], ["C", 0.8333, 0.6667, 0.4215], ["C", 0.8333, 0.1667, 0.4215], ["Si", 1.0, 0.5, 0.38], ["Si", 0.1667, 0.8333, 0.38], ["Si", 0.0, 0.0, 0.38], ["Si", 0.1667, 0.3333, 0.38], ["Si", 0.3333, 0.6667, 0.38], ["Si", 0.3333, 0.1667, 0.38], ["Si", 0.5, 0.5, 0.38], ["Si", 0.6667, 0.8333, 0.38], ["Si", 0.5, 1.0, 0.38], ["Si", 0.6667, 0.3333, 0.38], ["Si", 0.8333, 0.6667, 0.38], ["Si", 0.8333, 0.1667, 0.38], ["C", 0.1667, 0.6667, 0.3662], ["C", 0.3333, 0.0, 0.3662], ["C", 0.1667, 0.1667, 0.3662], ["C", 0.3333, 0.5, 0.3662], ["C", 0.5, 0.8333, 0.3662], ["C", 0.5, 0.3333, 0.3662], ["C", 0.6667, 0.6667, 0.3662], ["C", 0.8333, 0.0, 0.3662], ["C", 0.6667, 0.1667, 0.3662], ["C", 0.8333, 0.5, 0.3662], ["C", 0.0, 0.8333, 0.3662], ["C", 0.0, 0.3333, 0.3662], ["H", 0.1667, 0.6667, 0.3427], ["H", 0.3333, 0.0, 0.3427], ["H", 0.1667, 0.1667, 0.3427], ["H", 0.3333, 0.5, 0.3427], ["H", 0.5, 0.8333, 0.3427], ["H", 0.5, 0.3333, 0.3427], ["H", 0.6667, 0.6667, 0.3427], ["H", 0.8333, 0.0, 0.3427], ["H", 0.6667, 0.1667, 0.3427], ["H", 0.8333, 0.5, 0.3427], ["H", 0.0, 0.8333, 0.3427], ["H", 0.0, 0.3333, 0.3427], ["Si", 0.9966, 0.4972, 0.9988], ["Si", 0.1682, 0.8343, 0.9986], ["Si", 0.0008, 0.9966, 0.9996], ["Si", 0.1705, 0.3357, 0.9993], ["Si", 0.3308, 0.6628, 0.001], ["Si", 0.3354, 0.169, 0.9994], ["Si", 0.5024, 0.4999, 0.9997], ["Si", 0.6672, 0.8357, 0.9979], ["Si", 0.5004, 0.0073, 0.0021], ["Si", 0.6687, 0.3387, 0.0021], ["Si", 0.8368, 0.6683, 0.998], ["Si", 0.8391, 0.1653, 0.0004], ["C", 0.1652, 0.6653, 0.0126], ["C", 0.3319, 0.0018, 0.0139], ["C", 0.168, 0.1675, 0.0129], ["C", 0.336, 0.5005, 0.0138], ["C", 0.4996, 0.835, 0.013], ["C", 0.4999, 0.3339, 0.0143], ["C", 0.6686, 0.6693, 0.0118], ["C", 0.8332, 0.9971, 0.0135], ["C", 0.6715, 0.1703, 0.0137], ["C", 0.8354, 0.5028, 0.0141], ["C", 0.0023, 0.8324, 0.0134], ["C", 0.0031, 0.3347, 0.0134], ["Si", 0.1656, 0.6661, 0.0547], ["Si", 0.332, 0.0002, 0.0552], ["Si", 0.167, 0.1667, 0.0547], ["Si", 0.3336, 0.4997, 0.0552], ["Si", 0.5001, 0.8333, 0.0551], ["Si", 0.4995, 0.3333, 0.0554], ["Si", 0.6675, 0.6676, 0.0543], ["Si", 0.8329, 0.9987, 0.0549], ["Si", 0.668, 0.1675, 0.0554], ["Si", 0.8342, 0.501, 0.0551], ["Si", 0.0004, 0.8328, 0.0547], ["Si", 0.0007, 0.3338, 0.0549], ["C", 0.1667, 0.5, 0.0689], ["C", 0.3333, 0.8333, 0.0689], ["C", 0.1667, 1.0, 0.0689], ["C", 0.3333, 0.3333, 0.0689], ["C", 0.5, 0.6667, 0.0689], ["C", 0.5, 0.1667, 0.0689], ["C", 0.6667, 0.5, 0.0689], ["C", 0.8333, 0.8333, 0.0689], ["C", 0.6667, 1.0, 0.0689], ["C", 0.8333, 0.3333, 0.0689], ["C", 0.0, 0.6667, 0.0689], ["C", 0.0, 0.1667, 0.0689], ["Si", 0.1667, 0.5, 0.1104], ["Si", 0.3333, 0.8333, 0.1104], ["Si", 0.1667, 1.0, 0.1104], ["Si", 0.3333, 0.3333, 0.1104], ["Si", 0.5, 0.6667, 0.1104], ["Si", 0.5, 0.1667, 0.1104], ["Si", 0.6667, 0.5, 0.1104], ["Si", 0.8333, 0.8333, 0.1104], ["Si", 0.6667, 1.0, 0.1104], ["Si", 0.8333, 0.3333, 0.1104], ["Si", 0.0, 0.6667, 0.1104], ["Si", 0.0, 0.1667, 0.1104], ["C", 0.1667, 0.6667, 0.1242], ["C", 0.3333, 0.0, 0.1242], ["C", 0.1667, 0.1667, 0.1242], ["C", 0.3333, 0.5, 0.1242], ["C", 0.5, 0.8333, 0.1242], ["C", 0.5, 0.3333, 0.1242], ["C", 0.6667, 0.6667, 0.1242], ["C", 0.8333, 0.0, 0.1242], ["C", 0.6667, 0.1667, 0.1242], ["C", 0.8333, 0.5, 0.1242], ["C", 0.0, 0.8333, 0.1242], ["C", 0.0, 0.3333, 0.1242], ["Si", 0.1667, 0.6667, 0.1656], ["Si", 0.3333, 0.0, 0.1656], ["Si", 0.1667, 0.1667, 0.1656], ["Si", 0.3333, 0.5, 0.1656], ["Si", 0.5, 0.8333, 0.1656], ["Si", 0.5, 0.3333, 0.1656], ["Si", 0.6667, 0.6667, 0.1656], ["Si", 0.8333, 0.0, 0.1656], ["Si", 0.6667, 0.1667, 0.1656], ["Si", 0.8333, 0.5, 0.1656], ["Si", 0.0, 0.8333, 0.1656], ["Si", 0.0, 0.3333, 0.1656], ["C", 1.0, 0.5, 0.1793], ["C", 0.1667, 0.8333, 0.1793], ["C", 0.0, 0.0, 0.1793], ["C", 0.1667, 0.3333, 0.1793], ["C", 0.3333, 0.6667, 0.1793], ["C", 0.3333, 0.1667, 0.1793], ["C", 0.5, 0.5, 0.1793], ["C", 0.6667, 0.8333, 0.1793], ["C", 0.5, 1.0, 0.1793], ["C", 0.6667, 0.3333, 0.1793], ["C", 0.8333, 0.6667, 0.1793], ["C", 0.8333, 0.1667, 0.1793], ["Si", 1.0, 0.5, 0.2208], ["Si", 0.1667, 0.8333, 0.2208], ["Si", 0.0, 0.0, 0.2208], ["Si", 0.1667, 0.3333, 0.2208], ["Si", 0.3333, 0.6667, 0.2208], ["Si", 0.3333, 0.1667, 0.2208], ["Si", 0.5, 0.5, 0.2208], ["Si", 0.6667, 0.8333, 0.2208], ["Si", 0.5, 1.0, 0.2208], ["Si", 0.6667, 0.3333, 0.2208], ["Si", 0.8333, 0.6667, 0.2208], ["Si", 0.8333, 0.1667, 0.2208], ["C", 0.1667, 0.6667, 0.2346], ["C", 0.3333, 0.0, 0.2346], ["C", 0.1667, 0.1667, 0.2346], ["C", 0.3333, 0.5, 0.2346], ["C", 0.5, 0.8333, 0.2346], ["C", 0.5, 0.3333, 0.2346], ["C", 0.6667, 0.6667, 0.2346], ["C", 0.8333, 0.0, 0.2346], ["C", 0.6667, 0.1667, 0.2346], ["C", 0.8333, 0.5, 0.2346], ["C", 0.0, 0.8333, 0.2346], ["C", 0.0, 0.3333, 0.2346], ["H", 0.1667, 0.6667, 0.2581], ["H", 0.3333, 0.0, 0.2581], ["H", 0.1667, 0.1667, 0.2581], ["H", 0.3333, 0.5, 0.2581], ["H", 0.5, 0.8333, 0.2581], ["H", 0.5, 0.3333, 0.2581], ["H", 0.6667, 0.6667, 0.2581], ["H", 0.8333, 0.0, 0.2581], ["H", 0.6667, 0.1667, 0.2581], ["H", 0.8333, 0.5, 0.2581], ["H", 0.0, 0.8333, 0.2581], ["H", 0.0, 0.3333, 0.2581], ["Y", 0.8855, 0.7634, 0.789], ["O", 0.8285, 0.6589, 0.6375], ["O", 0.609, 0.9889, 0.8651], ["O", 0.1387, 0.8184, 0.6362], ["O", 0.1627, 0.4567, 0.8022], ["Y", 0.775, 0.7033, 0.7205], ["Y", 0.8137, 0.043, 0.8385], ["O", 0.9808, 0.488, 0.9626], ["O", 0.9414, 0.1948, 0.7745], ["O", 0.9163, 0.4218, 0.9], ["O", 0.498, 0.4851, 0.9636], ["O", 0.8769, 0.6732, 0.8864], ["Y", 0.9983, 0.6653, 0.9328], ["O", 0.5759, 0.2149, 0.9163], ["O", 0.8856, 0.3096, 0.7032], ["Y", 0.3262, 0.0077, 0.9279], ["Y", 0.2013, 0.7056, 0.7992], ["O", 0.7282, 0.805, 0.7616], ["O", 0.154, 0.6002, 0.8637], ["O", 0.2006, 0.8525, 0.8342], ["O", 0.1771, 0.3675, 0.8999], ["O", 0.6735, 0.0205, 0.7426], ["Y", 0.0402, 0.1594, 0.9358], ["Y", 0.813, 0.4196, 0.7306], ["O", 0.386, 0.7182, 0.8243], ["Y", 0.4796, 0.6528, 0.6672], ["O", 0.8265, 0.5653, 0.6891], ["O", 0.5528, 0.5066, 0.6943], ["O", 0.8128, 0.8801, 0.8691], ["O", 0.6806, 0.8199, 0.6977], ["O", 0.9859, 0.8135, 0.7455], ["Y", 0.2625, 0.4994, 0.8453], ["Y", 0.6402, 0.6002, 0.8668], ["Y", 0.0322, 0.3774, 0.6653], ["O", 0.6856, 0.6449, 0.8166], ["Y", 0.618, 0.204, 0.8682], ["O", 0.2104, 0.448, 0.7038], ["Y", 0.0342, 0.2638, 0.7288], ["O", 0.3759, 0.0734, 0.8723], ["O", 0.8516, 0.1862, 0.6377], ["Ga", 0.5159, 0.332, 0.9427], ["O", 0.6574, 0.9681, 0.8016], ["Ga", 0.7939, 0.9969, 0.7732], ["O", 0.4215, 0.8078, 0.6976], ["O", 0.3506, 0.1755, 0.9626], ["Ga", 0.4776, 0.8434, 0.9528], ["O", 0.8474, 0.668, 0.9626], ["O", 0.9578, 0.5993, 0.8093], ["Ga", 0.6608, 0.4921, 0.6602], ["Ga", 0.9844, 0.655, 0.6589], ["Ga", 0.3252, 0.0484, 0.8318], ["O", 0.495, 0.0119, 0.9659], ["Y", 0.9231, 0.5355, 0.8587], ["O", 0.2426, 0.0176, 0.6936], ["Y", 0.4363, 0.3818, 0.738], ["O", 0.0007, 0.9928, 0.9644], ["O", 0.9861, 0.9959, 0.6375], ["O", 0.6669, 0.3475, 0.966], ["O", 0.3375, 0.1473, 0.636], ["O", 0.1228, 0.6772, 0.6865], ["Ga", 0.5636, 0.8426, 0.7256], ["O", 0.863, 0.1438, 0.9043], ["Y", 0.6724, 0.9034, 0.9018], ["Y", 0.7933, 0.2863, 0.9371], ["Y", 0.3593, 0.5117, 0.9297], ["O", 0.1825, 0.3444, 0.9632], ["Y", 0.2122, 0.0026, 0.7391], ["O", 0.6479, 0.8425, 0.9609], ["Y", 0.1781, 0.1399, 0.6638], ["O", 0.4194, 0.4274, 0.7845], ["O", 0.6656, 0.3493, 0.6387], ["O", 0.4517, 0.3833, 0.9096], ["Y", 0.6001, 0.4059, 0.8031], ["O", 0.9347, 0.9817, 0.8031], ["O", 0.4502, 0.1898, 0.7461], ["O", 0.1934, 0.202, 0.7497], ["O", 0.4314, 0.6863, 0.7491], ["O", 0.026, 0.4999, 0.7522], ["O", 0.5059, 0.6718, 0.8936], ["O", 0.1717, 0.3249, 0.6379], ["Y", 0.1547, 0.2319, 0.7974], ["O", 0.1387, 0.0678, 0.9049], ["Y", 0.8064, 0.9998, 0.6636], ["O", 0.2998, 0.8791, 0.7661], ["Y", 0.5243, 0.6817, 0.7918], ["O", 0.1768, 0.8355, 0.9623], ["O", 0.1672, 0.8227, 0.9005], ["Y", 0.3433, 0.8204, 0.8704], ["O", 0.8492, 0.2853, 0.8453], ["O", 0.5055, 0.9918, 0.6374], ["O", 0.4485, 0.8798, 0.9153], ["O", 0.5124, 0.5068, 0.637], ["O", 0.9915, 0.5099, 0.6358], ["Ga", 0.99, 0.3075, 0.8808], ["Y", 0.927, 0.3753, 0.796], ["O", 0.0749, 0.2523, 0.8493], ["Y", 0.3246, 0.8985, 0.6661], ["O", 0.685, 0.5261, 0.7528], ["Y", 0.2228, 0.6399, 0.7237], ["O", 0.6823, 0.4224, 0.8508], ["O", 0.8527, 0.1631, 0.9646], ["O", 0.4263, 0.4374, 0.8475], ["O", 0.2026, 0.1169, 0.8326], ["O", 0.9999, 0.132, 0.6907], ["O", 0.5016, 0.1598, 0.8158], ["Y", 0.0417, 0.8965, 0.873], ["O", 0.6522, 0.8165, 0.6368], ["Y", 0.5396, 0.0763, 0.7726], ["Y", 0.2858, 0.2496, 0.8757], ["O", 0.3269, 0.6671, 0.6378], ["O", 0.3379, 0.6618, 0.964], ["O", 0.7228, 0.3078, 0.7752]]}, "definitions": "The barrier for holes is the channel's valence edge less the insulator's, and that for electrons is the insulator's conduction edge less the channel's. By our own rule, the glass's valence edge passes over one filled level for every 20 anions, which in oxides usually puts it 0.2 to 0.7 eV under the highest, and with nitrogen can put it further. Its conduction edge passes over up to as many empty levels that are spread over fewer than ten atoms.", "run_times": ["r²SCAN and HSE06 on the channel's crystal (8 atoms): 8 s on 16 vCPUs (Intel Xeon).", "melt, quench and vibrations of the glass with PET-MAD, 6 runs (100 atoms): 1,269 to 1,953 s each on 4 vCPUs (AMD EPYC).", "r²SCAN relaxation of the glass in the DFT code, 6 runs (100 atoms): 99 to 642 s each on 16 vCPUs (AMD EPYC, Intel Xeon).", "levels of the glass in the DFT code, once with HSE06 and twice with dielectric-dependent PBE0, 6 runs (100 atoms): 203 to 307 s each on 16 vCPUs (AMD EPYC).", "melt and quench of the insulator on the channel with PET-MAD, 10 runs (280 atoms): 1,130 to 2,402 s each on 16 vCPUs (AMD EPYC).", "r²SCAN relaxation of the stack in the DFT code, 10 runs (376 atoms): 203 to 528 s each on 16 vCPUs (AMD EPYC, Intel Xeon)."]}